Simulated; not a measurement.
{"formula": "KTl2PuBr6", "space_group": "P2_1/c", "property": "relaxed structure and formation energy", "method": {"name": "r²SCAN+U (U = 1 eV on Pu)", "program": "dft", "known_error": "On 18 oxides and halides of Np and Pu in our tests, each left out of the fit of its elements' energies, it missed measured formation enthalpies by 0.04 eV per atom on average, but, partly against estimated enthalpies, it put some halides 0.05 to 0.27 too low."}, "notes": ["A learned potential took the relaxation's first steps, and DFT finished it. No distortion of lower symmetry was looked for, except any that an order of spins or orbitals brings, so the crystal may be unstable against one.", "The values with spin–orbit coupling rest on a further run, with no atom moved and the spins started along c. All the others leave it out.", "The hull is built from a list of measured and predicted phases of these elements, in the same method. Most of those were relaxed by a learned potential and then loosely by DFT, which in a few left the potential's cell as it was.", "The energies of the metals with a U, and of O₂, F₂ and Cl₂, each have a shift that is fitted to measured formation enthalpies.", "The density takes Pu's mass number as 244.", "A label such as Br1 counts that element's sites, in the structure's order.", "The formation energy is relative to bcc K, hcp Tl, Pu's fitted energy and solid Br₂.", "Our list of phases has no other structure of this formula, so none was compared.", "The moments on plutonium are the spins alone, without the orbital moment, which opposes the spin and is usually as large or larger. The real moments on plutonium, and their order, may be quite different, or they may vanish. With five 5f electrons plutonium's real moment is about 1 μB at most, and with six it is zero, so a larger spin here doesn't mean a larger real moment.", "Plutonium has no stable isotope, so this crystal is radioactive.", "The formation energy isn't corrected for spin–orbit coupling.", "In our tests on NpO₂ and PuO₂, the gap in r²SCAN+U was 0.9 to 1.4 eV too narrow (against the measured gaps in McCleskey et al., J. Appl. Phys. 113, 013515, 2013).", "With spin–orbit coupling a gap in r²SCAN+U is usually too narrow, so it needn't be nearer the real one than the gap without.", "r²SCAN+U can choose the wrong magnetic order, or give one to a crystal that really has none."], "caution": "Some of these results are doubtful; see the notes after them.", "structure": {"cell": {"a": 7.696, "b": 8.604, "c": 13.162, "beta": 121.76}, "sites": [["K", "2a", 0, 0, 0], ["Tl", "4e", 0.2004, 0.0867, 0.7355], ["Pu", "2d", 0.5, 0, 0.5], ["Br", "4e", 0.1407, 0.1679, 0.4518], ["Br", "4e", 0.262, 0.7149, 0.4216], ["Br", "4e", 0.4062, 0.0614, 0.2613]], "relaxed_in": "r²SCAN+U (U = 1 eV on Pu)", "before_relaxation": {"source": "a calculated one from the Alexandria database", "space_group": "P2_1/c", "cell": {"a": 7.803, "b": 8.655, "c": 13.439, "beta": 122.31}, "sites": [["K", "2a", 0, 0, 0], ["Tl", "4e", 0.2024, 0.0773, 0.7314], ["Pu", "2d", 0.5, 0, 0.5], ["Br", "4e", 0.1485, 0.1725, 0.4521], ["Br", "4e", 0.2583, 0.7209, 0.4205], ["Br", "4e", 0.4033, 0.0672, 0.2654]]}}, "values": {"formation_energy_eV_per_atom": -1.605, "energy_above_hull_meV_per_atom": 18, "band_gap_eV": 2.02, "gap_is_direct": false, "least_direct_gap_eV": 2.03, "density_g_per_cm3": 5.25, "volume_Å3_per_atom": 37.05, "magnetic_order": "ferromagnetic", "kind_of_order_is_decided_in_this_method": false, "net_moment_μB_per_formula_unit": 5.0, "band_gap_with_spin_orbit_eV": 1.78, "dimensions_of_bonding": 3, "is_polar": false, "nearest_neighbours_Å": {"Pu–Br": 2.88, "K–Br": 3.23, "Tl–Br": 3.26}, "neighbours": {"K": "6 Br (2 at 3.23, 2 at 3.25 and 2 at 3.28 Å) [KBr₆ octahedron, angles 80 to 100°]", "Tl": "7 Br at 3.26 to 3.76 Å [1 more Br at 4.36 Å]", "Pu": "6 Br (4 at 2.88 and 2 at 2.91 Å) [PuBr₆ octahedron]", "Br1": "1 Pu at 2.88 Å, 1 K at 3.23 Å and 3 Tl (1 at 3.31, 1 at 3.58 and 1 at 3.76 Å)", "Br2": "1 Pu at 2.91 Å, 1 K at 3.28 Å and 2 Tl at 3.43 and 3.48 Å", "Br3": "1 Pu at 2.88 Å, 1 K at 3.25 Å and 2 Tl at 3.26 and 3.35 Å"}, "lowest_mixture_of_other_formulas": [{"formula": "Tl2PuBr5", "space_group": "Pnma", "share_of_atoms": 0.4, "formation_energy_eV_per_atom": -1.531, "structure_is_from": "Alexandria"}, {"formula": "K2PuBr5", "space_group": "Pnma", "share_of_atoms": 0.4, "formation_energy_eV_per_atom": -2.038, "structure_is_by_analogy": true}, {"formula": "TlBr", "space_group": "Cmcm", "share_of_atoms": 0.2, "formation_energy_eV_per_atom": -0.975, "structure_is_from": "the Materials Project"}], "energy_above_that_mixture_meV_per_atom": 18}, "notes_on_the_results": {"notes": ["Through its 7 Br, Tl shares edges with 3 Tl and 3 Pu, and corners with 4 Tl and 1 Pu. Through its 6 Br, Pu shares edges with 6 Tl, and corners with 2 Tl. That count leaves out K.", "The magnetic order is undecided, since the lowest states are too close to rank with confidence. The spins lie 7.7 Å or more apart and hardly couple, so they would be paramagnetic at all but the lowest temperatures.", "Occupations of the f shells' natural orbitals, out of 1 for each spin, with U = 1 eV on Pu: Pu, majority 1.00 × 3, 0.99 × 2, 0.07 × 2 and minority 0.04 × 2, 0.03, 0.01 × 3, 0.00. These 5f orbitals are found without spin–orbit coupling, which would mix them, so the real states are combinations of them.", "The electrons with a U may settle in several states, and this is the lowest that a search found in this cell.", "The band gap is indirect, from Γ to the zone-boundary point k = (0.5, 0, 0). Both edges of the gap belong to the majority spin. The least direct gap within one spin lies at the zone-boundary point k = (0.5, 0, 0). Here k is in the reciprocal axes of the conventional cell."]}, "run_times": {"relaxation_and_ground_state": ["The learned potential PET-OMat, first guess at the structure, which DFT may not use (20 atoms): 11 s on 4 vCPUs (AMD EPYC).", "r²SCAN+U single point, 6 runs (20 atoms, spin-polarised): from 67 s (12 k-points, light settings) to 4.7 min (12 k-points) on 4 vCPUs, summing to 11 min.", "r²SCAN+U single point, 7 runs (spin-polarised, light settings): from 24 s (20 atoms, 12 k-points) to 43 s (40 atoms, 9 k-points) on 16 vCPUs (Intel Xeon), summing to 3.6 min.", "r²SCAN+U search for the lowest filling of the orbitals, 2 runs (20 atoms, 4 k-points, spin-polarised, light settings): 37 s to 6.6 min each on 4 vCPUs (Intel Xeon).", "r²SCAN+U relaxation, 3 runs (20 atoms, spin-polarised): from 4.9 min (12 k-points, 9 steps) to 8.6 min (60 k-points, 2 steps) on 16 vCPUs (Intel Xeon), summing to 20 min.", "r²SCAN+U single point with band energies, 3 runs (20 atoms, spin-polarised): from 37 s (12 k-points, bands at 15 k-points) to 2.5 min (60 k-points, bands at 61 k-points) on 16 vCPUs (Intel Xeon), summing to 5.4 min.", "r²SCAN+U+SOC single point with band energies (20 atoms, 12 k-points, bands at 15 k-points): 9.5 min on 16 vCPUs (Intel Xeon).", "r²SCAN+U+SOC single point with band energies (20 atoms, 12 k-points, with a search for the band edges over many further k-points): 19 min on 32 vCPUs (Intel Xeon).", "Together these used 22 vCPU-hours."]}}